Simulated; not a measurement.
{"formula": "MnSbSe2Br", "space_group": "Pnma", "property": "Raman spectrum", "method": {"name": "harmonic modes at Γ, from force constants by displacements in r²SCAN+rVV10", "program": "The DFT code, with our own scripts for the modes and their symmetries", "known_error": "In our tests on 11 magnets with a gap, ten of them with a U, half of 62 measured Raman lines were met within 1.2%, and nine in ten within 3.8%."}, "notes": ["Only a few kinds of bond are examined in naming a mode's motion, so it may also stretch others.", "At third order the DFT code takes a magnet only in a GGA without a U, whose gap is usually far too narrow, and the response may then be several times too large.", "The magnetic order has less symmetry than the atoms, and the modes are averaged over its domains, so any splitting that it causes is left out.", "Scattering by magnons is left out.", "The values leave out spin–orbit coupling.", "The remaining notes are on the crystal's structure and ground state.", "Without a U, the gap in r²SCAN+rVV10 of a compound with moments on an open d shell can be several times too narrow.", "r²SCAN+rVV10 can choose the wrong magnetic order, or give one to a crystal that really has none."], "values": {"lines_allowed_by_symmetry": 30, "strongest_line_cm-1": null, "strongest_line_percent_of_area": null, "strongest_line_efficiency_1e-9_per_cm_per_sr": null, "total_efficiency_1e-9_per_cm_per_sr": null, "lines": [{"frequency_cm-1": 41, "symmetry": "Ag", "kinetic_energy_and_motion": "Se 42%, Br 30%, Mn 20%"}, {"frequency_cm-1": 41, "symmetry": "B1g", "kinetic_energy_and_motion": "Sb 83%, Se 17%"}, {"frequency_cm-1": 43, "symmetry": "B3g", "kinetic_energy_and_motion": "Sb 85%"}, {"frequency_cm-1": 48, "symmetry": "B2g", "kinetic_energy_and_motion": "Sb 58%, Se 33%"}, {"frequency_cm-1": 60, "symmetry": "B1g", "kinetic_energy_and_motion": "Br 50%, Mn 45%"}, {"frequency_cm-1": 65, "symmetry": "B3g", "kinetic_energy_and_motion": "Br 52%, Mn 45%"}, {"frequency_cm-1": 66, "symmetry": "Ag", "kinetic_energy_and_motion": "Sb 34%, Mn 24%, Br 22%"}, {"frequency_cm-1": 74, "symmetry": "B2g", "kinetic_energy_and_motion": "Br 67%, Mn 16%"}, {"frequency_cm-1": 78, "symmetry": "Ag", "kinetic_energy_and_motion": "Sb 60%, Se 29%"}, {"frequency_cm-1": 81, "symmetry": "B2g", "kinetic_energy_and_motion": "Br 65%, Sb 16%"}, {"frequency_cm-1": 88, "symmetry": "Ag", "kinetic_energy_and_motion": "Br 73%"}, {"frequency_cm-1": 95, "symmetry": "B2g", "kinetic_energy_and_motion": "Sb 39%, Se 33%, Br 20%"}, {"frequency_cm-1": 105, "symmetry": "Ag", "kinetic_energy_and_motion": "Se 27%, Sb 27%, Br 26%"}, {"frequency_cm-1": 107, "symmetry": "B3g", "kinetic_energy_and_motion": "Se 91%"}, {"frequency_cm-1": 110, "symmetry": "B1g", "kinetic_energy_and_motion": "Se 90%"}, {"frequency_cm-1": 121, "symmetry": "B2g", "kinetic_energy_and_motion": "Se 89%"}, {"frequency_cm-1": 137, "symmetry": "Ag", "kinetic_energy_and_motion": "Se 80%; stretches Sb–Se"}, {"frequency_cm-1": 146, "symmetry": "B3g", "kinetic_energy_and_motion": "Se 72%; stretches Sb–Se"}, {"frequency_cm-1": 147, "symmetry": "B1g", "kinetic_energy_and_motion": "Se 79%, Sb 15%; stretches Sb–Se"}, {"frequency_cm-1": 152, "symmetry": "B1g", "kinetic_energy_and_motion": "Mn 54%, Br 35%; stretches Mn–Br"}, {"frequency_cm-1": 154, "symmetry": "B3g", "kinetic_energy_and_motion": "Mn 47%, Br 30%, Se 20%; stretches Mn–Br"}, {"frequency_cm-1": 167, "symmetry": "B2g", "kinetic_energy_and_motion": "Se 79%"}, {"frequency_cm-1": 167, "symmetry": "Ag", "kinetic_energy_and_motion": "Mn 40%, Br 39%, Se 20%; stretches Mn–Br"}, {"frequency_cm-1": 170, "symmetry": "B2g", "kinetic_energy_and_motion": "Mn 61%, Br 21%, Se 17%"}, {"frequency_cm-1": 187, "symmetry": "Ag", "kinetic_energy_and_motion": "Se 56%, Mn 24%, Sb 19%"}, {"frequency_cm-1": 192, "symmetry": "B2g", "kinetic_energy_and_motion": "Mn 55%, Se 26%, Sb 18%"}, {"frequency_cm-1": 207, "symmetry": "B2g", "kinetic_energy_and_motion": "Se 45%, Mn 28%, Sb 19%; stretches Sb–Se"}, {"frequency_cm-1": 210, "symmetry": "B2g", "kinetic_energy_and_motion": "Se 61%, Sb 30%; stretches Sb–Se"}, {"frequency_cm-1": 211, "symmetry": "Ag", "kinetic_energy_and_motion": "Se 62%, Mn 30%"}, {"frequency_cm-1": 212, "symmetry": "Ag", "kinetic_energy_and_motion": "Se 56%, Sb 34%; stretches Sb–Se"}], "optical_modes_by_where_symmetry_allows_them": {"Raman": "10Ag + 5B1g + 10B2g + 5B3g", "infrared": "9B1u + 4B2u + 9B3u", "neither Raman nor infrared": "5Au"}}, "structure": {"cell": {"a": 9.896, "b": 3.964, "c": 12.817}, "sites": [["Mn", "4c", 0.0032, 0.25, 0.2359], ["Sb", "4c", 0.3124, 0.25, 0.9621], ["Se", "4c", 0.0558, 0.25, 0.6168], ["Se", "4c", 0.2463, 0.25, 0.3219], ["Br", "4c", 0.4338, 0.25, 0.6108]], "relaxed_in": "r²SCAN+rVV10", "starting_structure": "a measured one from the Crystallography Open Database"}, "ground_state": {"method": "r²SCAN+rVV10", "program": "dft", "energy_above_hull_meV_per_atom": 0, "magnetic_order": "antiferromagnetic"}, "notes_on_the_results": {"notes": ["The run for the Raman lines' strengths gave no result.", "A separate calculation of its harmonic spectrum, by frozen waves, found no imaginary mode at its own wavevectors."]}, "run_times": {"this_property": ["r²SCAN+rVV10 finite-difference Γ-point phonons with their ground state (40 atoms, 24 k-points, spin-polarised): 23 min on 16 vCPUs (AMD EPYC).", "PBEsol single point (40 atoms, 12 k-points, spin-polarised): 15 s on 16 vCPUs (Intel Xeon).", "PBEsol DFPT Raman tensors and χ⁽²⁾ with their ground state, stopped by an error (40 atoms, 18 k-points, spin-polarised): 73 min on 16 vCPUs (Intel Xeon).", "Together these used 26 vCPU-hours."]}}